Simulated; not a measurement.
{"formula": "C20H25NO5", "space_group": "P1", "property": "orbital make-up of the electronic states", "method": {"name": "r²SCAN+rVV10, with Löwdin's projections of the states", "program": "our DFT code", "known_error": "In our tests on 61 crystals, our DFT code and VASP agreed within 0.05 eV on a centre and 1 point on a share nine times in ten, but another choice of orbitals often changes a share by 10 to 60% of itself, and typically moves a centre by 0.1 eV, or by 0.3 for an early metal's d and 0.7 for a metal's p."}, "notes": ["Our DFT code projects the states on free atoms' orbitals, made orthogonal by Löwdin's method, and our own script averages over energy, so counts and shares are approximate.", "A shell's centre is the mean energy of the middle 80% of its filled states, over all its element's atoms, and its marks are the means around their 10% and 90% points. Its count includes its share of the bonds, so a formally empty shell has one too.", "What a shell has below the lowest energy that is counted, as in the 2s bands of N, O and F, is left out, so its count can be short.", "Energies are from the valence-band top, and states are counted down to −12 eV. A shell may have gaps between its marks, so its centre is a mean and needn't be a level. Weight in a distant band can pull a mark far out, and the centre too.", "The shares of the highest filled and the lowest empty state are means over any states that are degenerate with them. Those within 0.3 eV can differ, since a flatter band nearby can outweigh that state.", "The rest of the states lies in shells that aren't named, such as most elements' outer s, or in no orbital, as between the atoms.", "The remaining notes are on the crystal's structure and ground state.", "In a crystal of molecules, the gap in r²SCAN+rVV10 was typically 35 to 45% narrower than by G₀W₀ in our tests."], "values": {"filled_shells": {"C 2p": {"electrons_per_atom": 2.7, "centre_eV": -5.47, "lower_mark_eV": -9.3, "upper_mark_eV": -2.1}, "H 1s": {"electrons_per_atom": 0.7, "centre_eV": -5.49, "lower_mark_eV": -9.4, "upper_mark_eV": -2.5}, "O 2p": {"electrons_per_atom": 4.3, "centre_eV": -4.46, "lower_mark_eV": -8.4, "upper_mark_eV": -1.3}, "N 2p": {"electrons_per_atom": 3.4, "centre_eV": -3.65, "lower_mark_eV": -8.6, "upper_mark_eV": -0.1}}, "shares_within_0.3_eV_of_the_valence_band_top_percent": {"C 2p": 38, "N 2p": 29, "O 2p": 18, "H 1s": 9, "the rest": 5}, "shares_within_0.3_eV_of_the_conduction_band_bottom_percent": {"C 2p": 82, "O 2p": 4, "H 1s": 3, "the rest": 10}, "shares_of_the_highest_filled_state_percent": {"C 2p": 52, "O 2p": 29, "N 2p": 11, "H 1s": 6, "the rest": 2}, "shares_of_the_lowest_empty_state_percent": {"C 2p": 80, "O 2p": 4, "H 1s": 4, "the rest": 12}}, "structure": {"cell": {"a": 7.358, "b": 7.659, "c": 8.344, "alpha": 83.65, "beta": 70.01, "gamma": 71.46}, "sites": [["C", "1a", 0, 0, 0], ["C", "1a", 0.0025, 0.6872, 0.995], ["C", "1a", 0.0537, 0.5005, 0.0792], ["C", "1a", 0.205, 0.2848, 0.618], ["C", "1a", 0.2776, 0.4297, 0.0672], ["C", "1a", 0.2883, 0.7509, 0.0297], ["C", "1a", 0.3255, 0.2412, 0.1579], ["C", "1a", 0.3384, 0.5751, 0.1305], ["C", "1a", 0.3865, 0.2527, 0.3184], ["C", "1a", 0.4262, 0.4369, 0.3238], ["C", "1a", 0.4186, 0.7189, 0.8367], ["C", "1a", 0.4271, 0.3895, 0.8921], ["C", "1a", 0.4966, 0.5203, 0.7802], ["C", "1a", 0.5326, 0.2047, 0.8796], ["C", "1a", 0.5505, 0.9344, 0.3525], ["C", "1a", 0.5491, 0.4917, 0.1496], ["C", "1a", 0.6608, 0.4514, 0.6344], ["C", "1a", 0.6916, 0.1336, 0.7313], ["C", "1a", 0.75, 0.2618, 0.6075], ["C", "1a", 0.9439, 0.8791, 0.5696], ["H", "1a", 0.0182, 0.4003, 0.0204], ["H", "1a", 0.0731, 0.9278, 0.5561], ["H", "1a", 0.0539, 0.092, 0.0508], ["H", "1a", 0.0539, 1.0095, 0.8597], ["H", "1a", 0.0723, 0.6736, 0.855], ["H", "1a", 0.0755, 0.249, 0.7088], ["H", "1a", 0.1799, 0.4324, 0.6283], ["H", "1a", 0.1929, 0.1913, 0.2031], ["H", "1a", 0.3435, 0.2081, 0.6466], ["H", "1a", 0.3261, 0.8575, 0.0774], ["H", "1a", 0.3283, 0.8066, 0.7609], ["H", "1a", 0.4754, 0.9117, 0.4876], ["H", "1a", 0.4699, 0.4442, 0.4344], ["H", "1a", 0.4679, 0.904, 0.2777], ["H", "1a", 0.5488, 0.77, 0.8108], ["H", "1a", 0.6135, 0.5982, 0.16], ["H", "1a", 0.6616, 0.384, 0.0618], ["H", "1a", 0.7063, 0.8438, 0.313], ["H", "1a", 0.7263, 0.5449, 0.5423], ["H", "1a", 0.8763, 0.2143, 0.4926], ["H", "1a", 0.8348, 0.0472, 0.0435], ["H", "1a", 0.8393, 0.7444, 0.0189], ["H", "1a", 0.8974, 0.9187, 0.4562], ["H", "1a", 0.9628, 0.51, 0.2148], ["H", "1a", 0.9868, 0.7302, 0.5818], ["O", "1a", 0.2138, 0.2386, 0.4543], ["O", "1a", 0.2477, 0.587, 0.3165], ["O", "1a", 0.4793, 0.1101, 0.0289], ["O", "1a", 0.5643, 0.1175, 0.3242], ["O", "1a", 0.7805, 0.9489, 0.7216], ["N", "1a", 0.0684, 0.8148, 0.0627]], "relaxed_in": "r²SCAN+rVV10", "starting_structure": "a measured one from the Crystallography Open Database"}, "ground_state": {"method": "r²SCAN+rVV10", "program": "our DFT code", "energy_above_hull_meV_per_atom": 233, "magnetic_order": "none"}, "run_times": {"this_property": ["Our DFT code, r²SCAN+rVV10 single point with density of states (51 atoms, 4×4×4 k-mesh, 504-point k-mesh for the density of states): 3.5 min on 16 vCPUs (AMD EPYC)."]}}